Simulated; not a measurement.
{"formula": "Ni6Pt5Cu", "space_group": "Immm", "property": "electric field gradients and quadrupole couplings", "method": {"name": "r²SCAN", "program": "our DFT code", "known_error": "These runs use our DFT code's usual PAW data, as the ground state did."}, "notes": ["The gradients are for atoms at rest. Vzz is the tensor's principal value of largest size. A coupling is the size of eQVzz/h, for the isotope's tabulated quadrupole moment Q (Stone, IAEA, INDC(NDS)-0833, 2021). A site's number counts its element's sites in the structure's order.", "Spin–orbit coupling is left out, which can move the gradients at and beside Pt. In our tests it moved some heavy elements' by next to nothing, and Bi's in Bi₂Se₃ by over half.", "The gradients are those of the magnetic state, whose order, uneven filling of the orbitals or slight distortion can give a site a gradient or an asymmetry that the structure's symmetry forbids. Where it makes a site's atoms differ, the largest is given. An NQR line leaves out the hyperfine field of that order, which would split it.", "The remaining notes are on the crystal's structure and ground state.", "r²SCAN can give a metal moments that are too large, or that the real one lacks, and can choose the wrong order."], "caution": "Some of these results are doubtful; see the notes after them.", "structure": {"cell": {"a": 3.768, "b": 7.224, "c": 11.288}, "sites": [["Ni", "4g", 0, 0.2503, 0], ["Ni", "8l", 0, 0.2488, 0.3349], ["Pt", "2b", 0, 0.5, 0.5], ["Pt", "4i", 0, 0, 0.169], ["Pt", "4j", 0.5, 0, 0.3401], ["Cu", "2c", 0.5, 0.5, 0]], "relaxed_in": "r²SCAN", "starting_structure": "a calculated one from the Alexandria database"}, "values": {"sites": {"Ni1": {"Vzz_1e21_V_per_m2": 0.94, "asymmetry": 0.7, "isotope": "61Ni", "quadrupole_coupling_size_MHz": 3.69, "highest_NQR_line_MHz": 1.99}, "Ni2": {"Vzz_1e21_V_per_m2": -1.05, "asymmetry": 0.8, "isotope": "61Ni", "quadrupole_coupling_size_MHz": 4.1, "highest_NQR_line_MHz": 2.26}, "Pt1": {"Vzz_1e21_V_per_m2": 6.74, "asymmetry": 0.75, "Vzz_axis": "along b"}, "Pt2": {"Vzz_1e21_V_per_m2": 6.16, "asymmetry": 0.3, "Vzz_axis": "along b"}, "Pt3": {"Vzz_1e21_V_per_m2": 3.42, "asymmetry": 0.86, "Vzz_axis": "along b"}, "Cu": {"Vzz_1e21_V_per_m2": 1.48, "asymmetry": 0.71, "isotope": "63Cu", "quadrupole_coupling_size_MHz": 7.89, "highest_NQR_line_MHz": 4.27}}}, "ground_state": {"method": "r²SCAN", "program": "our DFT code", "energy_above_hull_meV_per_atom": 27, "magnetic_order": "ferromagnetic"}, "notes_on_the_results": {"notes": ["By Löwdin's projections in our DFT code, Pt1's d orbitals hold 8.99 electrons, and dxy + dx²−y² − (dxz + dyz)/2 − dz² is −0.06, with z along the axis of Vzz; Pt2's d orbitals hold 9.03 electrons, and dxy + dx²−y² − (dxz + dyz)/2 − dz² is −0.08, with z along the axis of Vzz; Pt3's d orbitals hold 9.08 electrons, and dxy + dx²−y² − (dxz + dyz)/2 − dz² is −0.04, with z along the axis of Vzz. These counts move charge from anions to cations, so they compare only between sites with like neighbours, and to about 0.03 electron. A positive imbalance makes Vzz more positive, but uneven p orbitals, which aren't counted, often outweigh it.", "The gradient at Pt1, Pt2 and Pt3 is what is left of large parts that cancel.", "The gradient at Ni1 and Ni2 is less sure than the known error says. In our repeats of gradients over 0.3 × 10²¹ V/m² that passed our other checks, our DFT code's and VASP's sizes differed by over a quarter at 17 of 48 sites of Ni, against 4% of the sites of most other elements.", "At Ni1, Ni2 and Cu, a coarser mesh of k-points may change the gradient by up to a quarter, or by 0.04 × 10²¹ V/m² where it is small.", "We haven't compared a gradient at Pt1, Pt2 and Pt3 with measurement, so the known error doesn't cover it.", "Where the asymmetry is near 1, Vzz's sign and axis say little."]}, "run_times": {"this_property": ["Our DFT code, r²SCAN single point with electric field gradients (12 atoms, 1,152 k-points, spin-polarised): 75 s on 16 vCPUs (Intel Xeon).", "Our DFT code, r²SCAN single point with electric field gradients on a coarser k-mesh as a check (12 atoms, 675 k-points, spin-polarised): 95 s on 16 vCPUs (Intel Xeon).", "Our DFT code, r²SCAN single point (12 atoms, 675 k-points, spin-polarised): 97 s on 16 vCPUs (Intel Xeon).", "Together these used 71 vCPU-minutes."]}}